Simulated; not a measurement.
{"formula": "Ti5O9", "space_group": "P1", "property": "refractive index and optical absorption", "method": {"name": "r²SCAN+U by independent particles, moved to HSE06's gap, without excitons, local fields, phonons or spin–orbit coupling", "program": "dft", "known_error": "We have no test on magnets, and in our tests on 54 other crystals with direct gaps over 1.2 eV, it missed the refractive index measured below the gap by 3% on average."}, "notes": ["HSE06 can hold up moments and open a false gap in a compound that is really a metal, as many with one d electron or a mixed valence are.", "The onsets share the error of HSE06's gap. In our tests on seven magnetic oxides of Ti or V, HSE06's gap was 0.9 to 2.2 eV wider than the measured one.", "Coordinates of k are in the reciprocal axes of the conventional cell.", "The remaining notes are on the crystal's structure and ground state.", "A real form can lie above another if it is made at high pressure or temperature. DFT can also misrank two forms, as r²SCAN puts rutile above anatase, and hcp Co above bcc.", "r²SCAN+U can choose the wrong magnetic order, or give one to a crystal that really has none.", "A U can give moments to a compound with one d electron that really has none, as it does the metal SrVO₃, and VO₂, whose ions really pair."], "caution": "Some of these results are doubtful; see the notes after them.", "values": {"refractive_index_at_long_wavelengths": 2.68, "electronic_permittivity": 7.16, "refractive_index_at_589_nm": 2.26, "refractive_index_at_589_nm_by_polarisation": {"at 36° from c": 2.16, "at 36° from b": 2.23, "at 51° from a": 2.41}, "birefringence_at_long_wavelengths": 0.336, "birefringence_at_589_nm": 0.25, "abbe_number": null, "onset_of_direct_absorption_at_1_per_μm_eV": 1.22, "onset_above_band_gap_eV": 0.12, "onset_of_direct_absorption_at_10_per_μm_eV": 1.33, "direct_absorption_at_589_nm_per_μm": 19, "efficiency_of_an_ideal_solar_cell_0.5_μm_thick_by_direct_absorption_percent": 28.6}, "structure": {"cell": {"a": 5.627, "b": 7.11, "c": 8.55, "alpha": 69.9, "beta": 74.65, "gamma": 71.39}, "sites": [["Ti", "1a", 0, 0, 0], ["Ti", "1a", 0.0164, 0.4991, 0.0012], ["Ti", "1a", 0.0895, 0.4674, 0.626], ["Ti", "1a", 0.0865, 0.9707, 0.6312], ["Ti", "1a", 0.3768, 0.1688, 0.2169], ["Ti", "1a", 0.3859, 0.6708, 0.2201], ["Ti", "1a", 0.4479, 0.1468, 0.8485], ["Ti", "1a", 0.4659, 0.6421, 0.8515], ["Ti", "1a", 0.731, 0.3192, 0.4185], ["Ti", "1a", 0.7306, 0.8216, 0.4279], ["O", "1a", 0.014, 0.31, 0.2325], ["O", "1a", 0.111, 0.6671, 0.4088], ["O", "1a", 0.1454, 0.6933, 0.0625], ["O", "1a", 0.1468, 0.6736, 0.7442], ["O", "1a", 0.3174, 0.9668, 0.1046], ["O", "1a", 0.3182, 0.9485, 0.79], ["O", "1a", 0.3537, 0.9715, 0.4517], ["O", "1a", 0.421, 0.3573, 0.9633], ["O", "1a", 0.4428, 0.3362, 0.6179], ["O", "1a", 0.482, 0.3661, 0.2887], ["O", "1a", 0.6436, 0.6262, 0.3433], ["O", "1a", 0.6473, 0.6306, 0.0061], ["O", "1a", 0.7201, 0.6275, 0.6697], ["O", "1a", 0.7516, 0.0158, 0.1843], ["O", "1a", 0.816, 0.0149, 0.8467], ["O", "1a", 0.8204, 0.0201, 0.509], ["O", "1a", 0.9863, 0.2836, 0.5643], ["O", "1a", 1.0444, 0.2927, 0.8801]], "relaxed_in": "r²SCAN+U (U = 1.4 eV on Ti)", "starting_structure": "a measured one from the Crystallography Open Database"}, "ground_state": {"method": "r²SCAN+U", "program": "dft", "energy_above_hull_meV_per_atom": 9, "magnetic_order": "ferromagnetic", "kind_of_order_is_decided_in_this_method": false}, "notes_on_the_results": {"notes": ["Every transition is moved up by 0.70 eV, which makes the least direct gap 1.22 eV, as in HSE06. The band gap in HSE06 is 1.10 eV, and without phonons nothing is absorbed between the two.", "The transition across r²SCAN+U's least direct gap, at a point near k = (0.46, 0, −0.33), is forbidden or nearly so: its Kane energy 2|p|²/m is under 0.01 eV. No transition at that point up to 3.0 eV higher has a mean Kane energy of 1 eV.", "The polarisations' onsets lie close together: their spread, from where one reaches 1 per μm to where all do, is 0.01 eV.", "Up to 8 eV, the mean ε₂, smoothed, has peaks of 4.8 at 1.7 eV and 7.1 at 5.6 eV.", "Light of 589 nm lies above the direct gap, so the index there is the real part of a complex one, which we haven't tested and which can change fast with the wavelength. The mean index doesn't rise from 656 nm to 486, where it is 2.44 and 1.96, so it has no Abbe number.", "Sunlight (AM1.5G) offers 44.3 mA/cm² above the band gap of 1.10 eV, of which a film 500 nm thick on a mirror, with no reflection at its front, absorbs 38.8. With only the radiative loss of a perfect absorber with that gap, a film's efficiency would be 28.6%. That is as uncertain as the absorption near the edge.", "The shift exceeds the gap that it corrects, so the strength of the absorption near the edge is uncertain. Where that absorption is strong, the index is uncertain too, even at long wavelengths. In a magnet one shift for all transitions is crude, and those within an ion's own shell, which colour many such crystals, are missing.", "The remaining notes are on the crystal's structure and ground state.", "Started from a learned potential's guess instead, DFT relaxes the crystal into another form, with space group P1 and 10.71 Å³ per atom, which is 9 meV per atom lower.", "The crystal lies 9 meV per atom above another structure of this formula, in space group P-1.", "The magnetic order is undecided, since the lowest states are too close to rank with confidence.", "The magnetic order is in doubt, since the runs that ranked the orders may have filled the orbitals differently."]}, "run_times": {"this_property": ["HSE06 single point with band energies (28 atoms, 24 k-points, bands at 5 k-points, spin-polarised): 23 min on 16 vCPUs (AMD EPYC).", "r²SCAN+U single point with independent-particle optics, 2 runs (28 atoms, 140 k-points, spin-polarised): 5.9 min (1 k-point for the optics, 85 empty bands) and 25 min (121 empty bands) on 16 vCPUs (AMD EPYC).", "Together these used 14 vCPU-hours."]}}